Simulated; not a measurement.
{"formula": "K2Fe2Br7", "space_group": "P-1", "property": "effective masses", "method": {"name": "r²SCAN+U+rVV10 without spin–orbit coupling or phonons, as the bare bands' conductivity masses, averaged over each edge's carriers at 300 K", "program": "The DFT code and BoltzTraP2 26.3.1"}, "notes": ["A carrier's mass is the harmonic mean over directions.", "The distance to the next band is the least at one k-point, among the states within 0.1 eV of the edge.", "A density-of-states mass is that of one band with both spins which would hold as many carriers.", "The moments are held in their order, which a real crystal may have lost at 300 K. Another order, even of nearly the same energy, can halve or double a heavy mass.", "Values are capped at 50 mₑ. A heavier mass is only rough, and the interpolation's noise can make it far too light.", "These masses can depend strongly on the U, and with the same U two codes differed by a quarter in one of our tests. Real carriers in such a crystal may hop as small polarons, which are left out.", "Coordinates of k are in the reciprocal axes of the conventional cell.", "The remaining notes are on the crystal's structure and ground state.", "In our tests on five chlorides and bromides, the gap in r²SCAN with a U was up to 1.5 eV too narrow.", "r²SCAN+U+rVV10 can choose the wrong magnetic order, or give one to a crystal that really has none.", "With a U, an order of the d orbitals can distort a crystal far more than it really does."], "caution": "Some of these results are doubtful; see the notes after them.", "structure": {"cell": {"a": 7.12, "b": 10.46, "c": 11.088, "alpha": 69.47, "beta": 78.13, "gamma": 71.24}, "sites": [["K", "2i", 0.1514, 0.4374, 0.2929], ["K", "2i", 0.2639, 0.0075, 0.7482], ["Fe", "2i", 0.1956, 0.8563, 0.4551], ["Fe", "2i", 0.3609, 0.2866, 0.9009], ["Br", "2i", 0.0423, 0.1166, 0.3374], ["Br", "2i", 0.044, 0.2432, 0.9454], ["Br", "2i", 0.0577, 0.6958, 0.4099], ["Br", "2i", 0.3454, 0.4982, 0.7307], ["Br", "2i", 0.3965, 0.8976, 0.1658], ["Br", "2i", 0.4702, 0.3045, 0.0802], ["Br", "2i", 0.487, 0.186, 0.4739]], "relaxed_in": "r²SCAN+U+rVV10 (U = 2.5 eV on Fe)", "starting_structure": "a calculated one from the Alexandria database"}, "values": {"electron_mass_mₑ": 49, "electron_masses_by_direction_mₑ": {"at 10° from the normal to the bc plane": 35, "at 17° from [011]": 46, "at 15° from [01−1]": "over 50"}, "electron_density_of_states_mass_mₑ": 17, "effective_density_of_conduction_states_at_300_K_per_cm3": 1.7e+21, "conduction_bottom_at": "zone-boundary point k = (0.5, 0.5, 0.5)", "distance_to_the_next_conduction_band_of_its_spin_eV": 0.0, "distance_to_the_conduction_bottom_of_the_other_spin_eV": 1.54, "hole_mass_mₑ": 36, "hole_masses_by_direction_mₑ": {"along a": 14, "at 12° from c": "over 50", "at 5° from the normal to the ac plane": "over 50"}, "hole_density_of_states_mass_mₑ": 7.2, "effective_density_of_valence_states_at_300_K_per_cm3": 4.9e+20, "valence_top_at": "zone-boundary point k = (0, 0.5, 0)", "distance_to_the_next_valence_band_of_its_spin_eV": 0.13, "distance_to_the_valence_top_of_the_other_spin_eV": 0.44}, "ground_state": {"method": "r²SCAN+U+rVV10", "program": "dft", "energy_above_hull_meV_per_atom": 38, "magnetic_order": "ferrimagnetic"}, "notes_on_the_results": {"notes": ["Electrons, whose edge lies at the zone-boundary point k = (0.5, 0.5, 0.5): 35.1 mₑ at 10° from the normal to the bc plane, 46.5 at 17° from [011] and 91 at 15° from [01−1], with a harmonic mean of 49.2. Their density-of-states mass, that of one band with both spins which would hold as many carriers as all their valleys do, is 16.8 mₑ. At the edge's own wavevector, the next band of its spin lies 0.02 eV higher. Among the states within 0.1 eV of the edge, that vertical distance falls to zero. The other spin's edge lies about 1.54 eV higher.", "Holes, whose edge lies at the zone-boundary point k = (0, 0.5, 0): 13.9 mₑ along a, 110 at 12° from c and 590 at 5° from the normal to the ac plane, with a harmonic mean of 36.3. Their density-of-states mass, that of one band with both spins which would hold as many carriers as all their valleys do, is 7.25 mₑ. At the edge's own wavevector, the next band of its spin lies 0.15 eV lower. Among the states within 0.1 eV of the edge, that vertical distance falls to about 0.13 eV. The other spin's edge lies about 0.44 eV lower.", "HSE06 puts the conduction bottom at zone-boundary point k = (0.5, 0.5, 0), so the electrons' masses may differ from these.", "A check of the slopes at some points suggests that the interpolation makes the electrons about 11% too heavy.", "The remaining notes are on the crystal's structure and ground state.", "The crystal's relaxation began in space group C2/m with 11 atoms in the primitive cell, and didn't keep that symmetry.", "Against the structure on which the magnetic orders were first compared, the lowest one's relaxation strains the crystal by up to 13.0% and shifts atoms by up to 1.66 Å."], "on_the_method": {"known_error": "We have no test on magnets or on bands as narrow as its electrons' and holes', whose masses depend strongly on the functional and the U, and whose real carriers often hop as small polarons."}}, "run_times": {"this_property": ["r²SCAN+U+rVV10 single point with band energies, 5 runs (22 atoms, 60 k-points, spin-polarised): from 16 s (bands at 1 k-point) to 3.1 min (bands at 320 k-points) on 16 vCPUs, summing to 6.0 min.", "BoltzTraP2, band interpolation and Boltzmann transport (22 atoms, 13 bands, 152 irreducible k-points): 3 s on 4 vCPUs (AMD EPYC).", "Together these used 96 vCPU-minutes."]}}